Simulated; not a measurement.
{"formula": "AgNO3", "space_group": "R3c", "property": "electronic permittivity and Born charges", "method": {"name": "HSE06 perturbation theory, with the ions held, on the structure from r²SCAN", "program": "dft", "known_error": "In our tests of HSE06 on 19 crystals without moments, the electronic permittivity was typically 2% from the measured one, and at worst 35% too low."}, "notes": ["The indices and the reflectance, at normal incidence, hold well below the gap and above the vibrations, and the polarisability is by Clausius and Mossotti's relation. A single permittivity is a mean over directions, and the single index and the reflectance follow from the mean electronic permittivity. The principal indices are listed lowest first, and the birefringence is their spread.", "Tensors have x along a and y in the plane of a and b, and a Born tensor is that of the atom at its site's listed position, with a row for each direction of the field.", "The structure's stability wasn't tested in HSE06.", "The remaining notes are on the crystal's structure and ground state.", "r²SCAN puts Cu's and Ag's filled d levels too high, so such a compound's gap is typically 0.8 to 1.5 eV too narrow, and can close."], "values": {"electronic_permittivity": 3.08, "refractive_index": 1.75, "principal_refractive_indices": [1.538, 1.852, 1.852], "birefringence": 0.314, "reflectance_below_the_gap": 0.075, "electronic_polarisability_Å3_per_formula_unit": 6.14, "electronic_permittivity_tensor": [[3.43, 0, 0], [0, 3.43, 0], [0, 0, 2.37]], "born_charges_e": [{"site": "Ag", "mean": 1.37, "tensor": [[1.48, -0.12, 0], [0.12, 1.48, 0], [0, 0, 1.16]]}, {"site": "N", "mean": 2.26, "tensor": [[3.37, -0.2, 0], [0.2, 3.37, 0], [0, 0, 0.06]]}, {"site": "O", "mean": -1.21, "tensor": [[-1.04, -0.56, -0.09], [-0.49, -2.19, 0.03], [-0.11, -0.01, -0.41]]}]}, "measured": ["Measured on AgNO3 (Pbca): refractive index 1.729 (at 589 nm).", "Measured on AgNO3 (Pbca): refractive index 1.744 (293 K)."], "structure": {"cell": {"a": 5.155, "c": 16.388}, "sites": [["Ag", "6a", 0, 0, 0], ["N", "6a", 0, 0, 0.2246], ["O", "18b", 0.1263, 0.3981, 0.3907]], "relaxed_in": "r²SCAN", "starting_structure": "a calculated one from the Materials Project"}, "ground_state": {"method": "r²SCAN", "program": "dft", "energy_above_hull_meV_per_atom": 0, "magnetic_order": "none"}, "run_times": {"this_property": ["HSE06 single point (10 atoms, 50 k-points): 12 s on 16 vCPUs (AMD EPYC).", "HSE06 DFPT permittivity and Born charges with their ground state (10 atoms, 50 k-points): 97 s on 16 vCPUs (AMD EPYC).", "Together these used 29 vCPU-minutes."]}}